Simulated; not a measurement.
{"fragment": "AlH3Cl", "formula": "AlH3Cl", "face": "η₂-CuAl(001)", "about": "Part of a network of reactions for the thermal atomic layer deposition of CuAl on itself. The slab was cut from the crystal at rev-vdW-DF2's lattice (a = 12.064, b = 4.085, c = 6.914 Å), and is 11.3 Å thick, with its lowest 70% of atoms held and Al and Cu outermost. That cell is monoclinic, with β = 124.9°. In rev-vdW-DF2 it had the lowest surface energy of 43 endings of 6 low-index faces that aren't polar, each in its smallest cell, at chemical potentials midway between those of the film's equilibria with its two neighbouring solids. In rev-vdW-DF2's tests of this slab with Cl, CO and an adatom, a finer k-mesh than the energies' moved an energy of adsorption by up to 0.02 eV (1.6%), a wider cell (where the site was the same) by 0.01 eV (1.1%), and more held layers by 0.05 eV (3.6%), where the percentages are of those energies' mean size. The film is taken to be this form of the crystal, though it may grow in another, or be amorphous.", "method": "Plane-wave PAW DFT. rev-vdW-DF2 made the structures and vibrations, from starts that learned potentials proposed, and r²SCAN+rVV10, optB88-vdW and RPBE are single points on those structures. optB88-vdW is close kin to rev-vdW-DF2, so their agreement shows little, and RPBE has no dispersion, so it binds large fragments too weakly. A star marks what is adsorbed. Each fragment is alone in its cell on a clean face, where a film that grows is crowded and rough. Energies are electronic, with no zero-point energy unless they say so. The slab is Al60Cu55, with its lowest 80 atoms held, in a cell of 1.23 nm² by 27.5 Å, with a dipole correction. Its k-mesh is 2×2 shifted for structures and 3×3 shifted for energies, which are extrapolated from a Gaussian smearing of 0.2 eV. Each energy had a search for lower electronic states. rev-vdW-DF2's also tested for a magnet, and the other methods have spin only where it found one. Free molecules and solids were relaxed in rev-vdW-DF2 too, in cells and meshes of their own, and each method has one cutoff for them and the slab. Atoms count as bonded within 1.22 times the sum of their covalent radii plus 0.1 Å, and hollows of different stacking aren't told apart. Wavenumbers are with the slab held still, so by the reduced mass the stretch of a bond to one of its atoms is too low, by up to about half where that atom is much the lighter.", "search": "The learned potential PET-MAD relaxed 40 starts, which were made by docking it at random sites. It then tried 16 changes to the lowest. Another learned potential relaxed 96 more starts. DFT relaxed 5 of the proposed structures.", "known_errors": ["Against 9 binding energies of H, O and small molecules on Ru, Rh and Ir, derived from measurements, the mean absolute error was 0.33 eV (29% of the mean size) in rev-vdW-DF2, 0.49 (43%) in r²SCAN+rVV10, 0.33 (29%) in optB88-vdW and 0.29 (25%) in RPBE. In rev-vdW-DF2, all of them were too strong. RPBE's error is mostly that of NH₃ and two alkanes, which it binds too weakly or not at all. In rev-vdW-DF2, 7 differences between them of over 0.2 eV (0.61 on average) were 25% off, and 100% had the right sign. So rev-vdW-DF2 missed our pass mark (0.2 eV and 25%, with differences under 50% off and 85% right in sign). Trends between faces are barely tested. No measured case had a halogen, a precursor or a large ligand, or was on Mo or a compound.", "In all 26 whole reactions that were checked against tabulated enthalpies (of metal halides, carbonyls and RuO₄), all four methods put the way from the gaseous precursor to the film too far uphill, by a mean 1.6 to 1.9 eV a molecule (47% to 57% of the mean size). Their spread doesn't show this error, and how it's shared among the steps is unknown.", "A random 75 early fragments were searched again, about three times as hard and from another seed. In rev-vdW-DF2 that found a state over 0.1 eV lower (3% of a mean formation energy) in 6 of them, by at most 0.8 eV. The larger ones among them had had about 50 to 65 starts on PET-MAD, where later ones have 112."], "first_starts_that_became_something_else_on_PET-MAD": {"AlH3* + Cl*": 5, "AlH2Cl* + H*": 5}, "formation_energy_eV": {"reaction": "Al(solid) + HCl(g) + H2(g) → AlH3Cl*", "rev-vdW-DF2": -2.74, "r²SCAN+rVV10": -3.0, "optB88-vdW": -2.99, "RPBE": -2.18, "range": "0.82 eV, 30% of their mean size (0.26 eV without RPBE)", "signs": "agree"}, "in_rev-vdW-DF2": {"bonded": "Al to 3 Al and 2 Cu; H to 1 Al (×3)", "bonds_to_the_slab_Å": {"Al1–Cu(s)": [2.62, 2.95], "Al1–Al(s)": [2.7, 2.7, 3.03], "H3–Al(s)": [1.69], "H4–Al(s)": [1.75], "H5–Al(s)": [1.69]}, "own_bonds_Å": {"Al1–Cl2": 2.13, "Al1–H3": 1.83, "Al1–H4": 1.74, "Al1–H5": 1.83}, "bader_charge_e": -1.18, "bader_charges_e": {"Al1": 2.08, "Cl2": -0.8, "H3": -0.83, "H4": -0.8, "H5": -0.83}, "work_function_eV": {"clean": 4.09, "with_it": 4.86}, "d_band_centre_of_the_bonded_atoms_when_clean_eV": -3.59, "largest_move_of_a_slab_atom_Å": 0.33, "wavenumbers_cm-1": "48 69 119 204 228 492 543 632 706 1000 1002 1038 1407 1477 1564", "poses_and_their_eV_above_it_on_the_structures_mesh": [["Al to 3 Al and 2 Cu; H to 1 Al (×3)", 0.0], ["Al to 2 Al and 1 Cu; Cl to 1 Al; H to 1 Al (×2)", 0.09], ["Al to 3 Al and 1 Cu; Cl to 1 Al; H to 1 Al (×2)", 0.16], ["Al to 3 Al and 2 Cu; Cl to 1 Al; H to 1 Al (×2); H to 1 Cu", 0.29], ["Al to 3 Al and 2 Cu; Cl to 1 Al; H to 1 Cu; H to 1 Al (×2)", 0.32]], "structure_Å": "Al1 0.00 0.00 1.75; Cl2 -0.36 -0.61 3.75; H3 -1.47 1.09 1.65; H4 0.88 1.49 1.64; H5 1.67 -0.77 1.65; Cu(s) 0.12 0.21 -1.20; Al(s) 1.29 2.18 0.09; Cu(s) -0.97 -1.64 -0.06; Al(s) 1.57 -1.50 0.14; Al(s) -2.07 0.65 0.14"}, "run_times": ["a search for a fragment's poses with the learned potential PET-MAD (120 atoms): 266 s on 16 vCPUs (AMD EPYC).", "relaxations with a learned potential, and not DFT (120 atoms): 15 s on one shared H100.", "rev-vdW-DF2 relaxation of a slab, 6 runs (115 to 120 atoms): 90 to 167 s each on 16 vCPUs (AMD EPYC, Intel Xeon).", "rev-vdW-DF2 single point on a slab, with a search for lower electronic states, 4 runs (115 to 120 atoms): 61 to 696 s each on 16 vCPUs (AMD EPYC, Intel Xeon).", "r²SCAN+rVV10 single point on a slab, with a search for lower electronic states, 2 runs (115 to 120 atoms): 171 to 418 s each on 16 vCPUs (AMD EPYC, Intel Xeon).", "optB88-vdW single point on a slab, with a search for lower electronic states, 2 runs (115 to 120 atoms): 98 to 266 s each on 16 vCPUs (Intel Xeon).", "RPBE single point on a slab, with a search for lower electronic states, 2 runs (115 to 120 atoms): 43 to 64 s each on 16 vCPUs (AMD EPYC, Intel Xeon).", "rev-vdW-DF2 force constants of an adsorbate by finite differences in the DFT code (120 atoms): 1,303 s on 16 vCPUs (Intel Xeon)."]}